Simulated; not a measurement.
{"formula": "Pt7InSi2", "space_group": "I4/mmm", "property": "relaxed structure and formation energy", "method": {"name": "r²SCAN", "program": "our DFT code", "known_error": "On alloys and other crystals with few anions or none in our tests, it missed measured formation enthalpies by 0.05 eV per atom and volumes by 1.5% on average. Its competing phases and elements may have used any of our builds. Put on one zero, their energies agreed within 0.13 meV per atom in nine of ten, but about one magnetic run in fifty ended in another state."}, "notes": ["A learned potential took the relaxation's first steps, and DFT finished it. No distortion of lower symmetry was looked for, except any that an order of spins or orbitals brings, so the crystal may be unstable against one.", "The values with spin–orbit coupling rest on a further run, with no atom moved. All the others leave it out. In our tests on six compounds, our DFT code and VASP differed by 0.01 eV per atom on average in the coupling's effect on the formation energy.", "The hull is built from a list of measured and predicted phases of these elements, in the same method. Most of those were relaxed by a learned potential and then loosely by DFT, which in a few left the potential's cell as it was.", "In our tests the cohesive energies of 22 transition metals missed by 0.4 eV per atom on average, and a compound carries its elements' errors in proportion.", "The states at the Fermi level are averaged over about 0.1 eV.", "A label such as Pt1 counts that element's sites, in the structure's order.", "The formation energy is relative to fcc Pt, tetragonal In and diamond Si.", "Our list of phases has no other structure of this formula, so none was compared."], "structure": {"cell": {"a": 3.992, "c": 19.751}, "sites": [["Pt", "2a", 0, 0, 0], ["Pt", "4d", 0, 0.5, 0.25], ["Pt", "8g", 0, 0.5, 0.1058], ["In", "2b", 0, 0, 0.5], ["Si", "4e", 0, 0, 0.1752]], "relaxed_in": "r²SCAN", "before_relaxation": {"source": "a calculated one from the Alexandria database", "space_group": "I4/mmm", "cell": {"a": 4.019, "c": 19.952}, "sites": [["Pt", "2a", 0, 0, 0], ["Pt", "4d", 0, 0.5, 0.25], ["Pt", "8g", 0, 0.5, 0.1058], ["In", "2b", 0, 0, 0.5], ["Si", "4e", 0, 0, 0.1753]]}}, "values": {"formation_energy_eV_per_atom": -0.662, "energy_above_hull_meV_per_atom": 0, "cohesive_energy_eV_per_atom": 5.81, "band_gap_eV": 0.0, "states_at_fermi_level_per_eV_per_atom": 0.28, "unenhanced_sommerfeld_coefficient_mJ_per_K2_per_mol_of_atoms": 0.67, "density_g_per_cm3": 16.21, "volume_Å3_per_atom": 15.74, "magnetic_order": "none", "formation_energy_with_spin_orbit_eV_per_atom": -0.621, "band_gap_with_spin_orbit_eV": 0.0, "states_at_fermi_level_with_spin_orbit_per_eV_per_atom": 0.29, "dimensions_of_bonding": 3, "is_polar": false, "nearest_neighbours_Å": {"Pt–Si": 2.42, "Pt–In": 2.82}, "neighbours": {"Pt1": "4 In at 2.82 Å and 8 Pt at 2.89 Å [cuboctahedron]", "Pt2": "4 Si at 2.48 Å and 6 Pt (4 at 2.82 and 2 at 2.85 Å)", "Pt3": "2 Si at 2.42 Å (111° apart), 7 Pt (4 at 2.82, 1 at 2.85 and 2 at 2.89 Å) and 2 In at 2.89 Å", "In": "12 Pt (4 at 2.82 and 8 at 2.89 Å) [cuboctahedron]", "Si": "8 Pt (4 at 2.42 and 4 at 2.48 Å) [cube]"}, "shortest_distances_of_other_pairs_Å": {"In–In": 3.99, "Si–Si": 3.99}, "lowest_mixture_of_other_formulas": [{"formula": "Pt5InSi", "space_group": "P4/mmm", "share_of_atoms": 0.7, "formation_energy_eV_per_atom": -0.601, "structure_is_from": "the Materials Project"}, {"formula": "Pt2Si", "space_group": "I4/mmm", "share_of_atoms": 0.3, "formation_energy_eV_per_atom": -0.769, "structure_is_from": "the Materials Project"}], "energy_above_that_mixture_meV_per_atom": -10}, "notes_on_the_results": {"notes": ["The relaxed crystal is itself among the listed phases, one from Alexandria.", "No lower state came from starting with parallel spins."]}, "run_times": {"relaxation_and_ground_state": ["The learned potential PET-MAD, first guess at the structure, which DFT may not use (10 atoms): 20 s on 4 vCPUs (Intel Xeon).", "Our DFT code, r²SCAN single point, 5 runs (10 atoms): from 7 s (243 k-points, light settings) to 15 s (675 k-points) on 4 vCPUs (AMD EPYC), summing to 56 s.", "Our DFT code, r²SCAN relaxation, 2 runs (10 atoms): 8 s (256 k-points, 5 steps) and 9 s (675 k-points, 4 steps) on 16 vCPUs (AMD EPYC).", "Our DFT code, r²SCAN single point with band energies (10 atoms, 288 k-points, bands at 157 k-points): 9 s on 16 vCPUs (AMD EPYC).", "Our DFT code, r²SCAN single point with density of states (10 atoms, 144 k-points, 1,152-point k-mesh for the density of states): 19 s on 4 vCPUs (AMD EPYC).", "Our DFT code, r²SCAN+SOC single point with density of states (10 atoms, 144 k-points, 1,152-point k-mesh for the density of states): 21 s on 16 vCPUs (AMD EPYC).", "Together these used 19 vCPU-minutes."]}}